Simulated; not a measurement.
{"material": "amorphous SiO₂/largely crystalline HfO₂ with an oxide layer of 75% Ti and 25% Mg", "family": "dipole layers between amorphous silica and largely crystalline hafnia", "design": {"dopant": "Mg", "codopant": "Ti", "share": 75}, "added_cations_1e14_per_cm2": {"Mg": 1.81, "Ti": 5.44}, "method": "Learned potentials made this structure. NEP89 quenched the two films, and PET-MAD relaxed them, and then, with every mass set to 25 u, melted the middle of the stack at 5000 K, held it at 3200 K for 4.5 ps, cooled it to 1400 K in 9 ps and then to 100 K, and relaxed it. r²SCAN at 500 eV (PAW, Γ point, dipole correction) then relaxed it for up to 12 steps, towards 0.12 eV/Å. Atoms tagged 0 stayed where the potentials put them, and those tagged 2 moved as one body. The undoped stacks' and crystalline oxides' values were calculated beforehand in the DFT code, with the same PAW files. A threshold shift is the vacuum step of a blank, which is the same stack with a layer of HfO₂, less this stack's.", "check_against_measurements": "This method missed its check: for six elements, differences between mean shifts were 0.32 V off, where 0.25 was allowed and predicting no change gives 0.44. That supports a large change's direction, and not its size. The other quantities are unchecked. Measured with Ti alone, in other stacks: about +0.25 V for 1 nm of its oxide (Maeng et al., Applied Physics Letters 96, 082905, 2010).", "limits": "There is no silicon channel, gate metal or fixed charge, and the layer was put at the interface by hand. The potentials have no explicit long-range electrostatics. PET-MAD's energies favour large dipoles more than r²SCAN's do, so it probably exaggerates differences between layers. The slab's free faces can set its gap. The melt's height is fixed by an assumed volume for each oxide, which the added thickness mostly repeats.", "note": "This is one small glass. Its step scatters from glass to glass by 0.6 to 1.2 V, depending on the layer, so only the mean of many is a prediction. A state's shares are as the DFT code divides it among the atoms, and another division would give other shares.", "zero_of_the_shifts": "The blank only adds HfO₂ to HfO₂, which should shift nothing, yet its vacuum step lies 0.26 ± 0.05 V from that of the stack with no layer, for an unknown cause. So the zero of these shifts is unsure by about that much, and those from the blank were mostly more negative than the measured ones. This layer's mean shift is negative from the blank and positive from the stack with no layer, so the calculation doesn't show which way it moves a threshold.", "threshold_shift_of_all_cells_V": {"mean": -0.209, "standard_error": 0.064, "cells": 125, "mean_from_the_stack_with_no_layer": 0.057}, "r2SCAN": {"vacuum_step_hafnia_less_silica_eV": -1.094, "slab_gap_eV": 2.671, "highest_filled_state_shares": {"O": 0.94, "Si": 0.0, "Hf": 0.04, "Ti": 0.02, "Mg": 0.0}, "lowest_empty_state_shares": {"O": 0.19, "Si": 0.01, "Hf": 0.02, "Ti": 0.78, "Mg": 0.0}, "threshold_shift_V": -0.523, "largest_force_left_eV_per_angstrom": 0.148, "dopants": {"Mg": {"effective_coordination_number": 4.15, "oxygen_bond_angstrom": 2.053, "share_of_its_oxygens_on_Si": 0.75, "share_of_its_oxygens_on_Hf": 0.5}, "Ti": {"effective_coordination_number": 4.35, "oxygen_bond_angstrom": 1.881, "share_of_its_oxygens_on_Si": 0.19, "share_of_its_oxygens_on_Hf": 0.81}}, "Si_O_Si_bridges": 42, "oxygens_on_one_Si": 12, "O_O_bonds": 0}, "structure_from_the_learned_potentials": {"cell_angstrom": [10.5, 10.5, 29.0], "elements": "O O O O Si O Si O O O O O Si O O Si Si Si O Si Si O O O Si O Si O O Si O O O Si O O O O O Si Si O O Si O O O O O Si Si O O O O O O Si Si O Si O O O Si Si O O Si O O Si O O Hf Hf O O O O O O O O O Hf Hf O Hf O Hf Hf Hf Hf O O Hf O Hf O O O O O O O O Hf Hf O Hf Hf Hf O O O Hf O O O O O O Hf O Hf O O O O O O Hf Hf O O O Hf O O O O Hf Hf O O O O Ti Mg Ti O Ti O Mg O O O O O O O Ti Ti Ti O", "tags": "1011000011011110101110010000111011011111000100010111010000001110010100101121121211222112121112222122121112122222112222212112111112122121111222121111111111111111111111", "positions_angstrom": [[3.919, 7.654, 10.76], [8.443, 6.073, 7.984], [8.844, 6.064, 10.603], [5.939, 0.331, 12.093], [9.724, 2.888, 8.465], [2.887, 0.908, 8.169], [4.263, 3.494, 7.137], [10.034, 6.24, 5.974], [3.009, 10.064, 10.869], [2.748, 2.012, 10.566], [4.219, 4.968, 6.47], [4.388, 3.702, 14.634], [3.24, 0.712, 9.732], [4.9, 5.17, 10.26], [8.418, 5.285, 13.019], [7.697, 0.242, 5.995], [8.498, 3.664, 13.609], [8.454, 5.959, 6.35], [10.185, 0.388, 17.706], [1.893, 5.265, 12.139], [5.511, 3.792, 9.65], [3.634, 6.554, 8.332], [2.22, 6.694, 6.168], [0.546, 1.346, 11.825], [1.938, 1.7, 7.083], [7.77, 4.581, 5.76], [6.352, 8.117, 6.254], [4.83, 7.526, 6.11], [7.099, 4.33, 9.315], [5.937, 0.835, 10.548], [2.883, 5.746, 13.411], [3.028, 2.708, 6.381], [8.878, 8.732, 9.078], [8.545, 5.174, 9.296], [8.655, 2.882, 7.278], [9.322, 1.922, 9.797], [2.792, 1.682, 13.215], [1.632, 3.702, 12.221], [0.43, 5.892, 12.384], [9.486, 1.556, 11.397], [7.491, 9.409, 8.638], [9.236, 10.458, 5.551], [0.541, 7.594, 8.069], [3.171, 8.726, 11.753], [6.641, 9.567, 5.522], [3.904, 3.24, 8.73], [10.012, 4.357, 9.1], [7.038, 10.171, 10.05], [6.643, 8.289, 7.837], [3.715, 6.277, 9.942], [4.096, 5.26, 14.547], [0.68, 9.142, 10.282], [7.672, 0.173, 7.629], [9.167, 7.765, 12.682], [0.144, 10.117, 7.836], [0.609, 8.67, 5.667], [5.844, 3.1, 6.966], [0.024, 8.908, 8.917], [0.727, 7.261, 6.468], [7.322, 1.73, 5.442], [9.408, 6.269, 12.093], [8.925, 0.068, 11.903], [2.394, 5.646, 10.658], [1.306, 0.767, 5.911], [0.179, 10.134, 6.206], [1.95, 2.159, 11.95], [0.671, 2.4, 7.884], [6.816, 9.06, 14.073], [3.73, 6.478, 6.735], [7.495, 7.1, 5.708], [4.816, 0.507, 9.483], [7.357, 3.101, 6.349], [5.286, 3.632, 17.597], [10.092, 7.343, 17.799], [7.43, 7.158, 23.129], [9.7, 2.346, 16.482], [0.293, 5.348, 19.851], [8.578, 1.909, 23.557], [2.569, 6.911, 18.326], [8.904, 3.66, 21.744], [7.401, 1.949, 19.483], [10.149, 9.028, 19.812], [3.327, 5.405, 23.555], [0.93, 3.656, 21.551], [0.891, 8.908, 23.51], [1.038, 0.131, 19.426], [6.093, 0.385, 19.388], [8.579, 8.907, 23.557], [6.448, 3.634, 19.46], [6.178, 3.661, 21.545], [4.898, 9.659, 14.76], [8.815, 9.22, 18.159], [0.943, 7.272, 19.43], [7.43, 3.659, 23.131], [3.333, 8.912, 23.554], [6.137, 8.91, 23.498], [4.769, 8.911, 22.024], [0.948, 7.94, 15.301], [10.021, 8.909, 22.035], [3.332, 1.909, 23.553], [6.774, 7.88, 11.84], [3.649, 3.659, 21.736], [0.009, 3.485, 17.804], [2.657, 4.026, 18.735], [7.448, 5.346, 19.314], [3.654, 7.159, 21.744], [5.087, 9.008, 19.885], [4.769, 1.911, 22.024], [7.433, 0.158, 23.131], [0.888, 1.91, 23.512], [10.021, 1.91, 22.036], [2.183, 3.657, 23.134], [0.864, 9.932, 16.105], [7.692, 8.032, 19.256], [8.902, 7.162, 21.739], [6.133, 5.41, 23.501], [2.183, 7.159, 23.135], [6.18, 7.157, 21.543], [0.932, 7.162, 21.55], [3.05, 2.286, 16.633], [3.653, 0.162, 21.737], [5.192, 7.061, 18.14], [7.208, 10.238, 17.909], [2.187, 0.158, 23.136], [4.078, 8.748, 13.153], [7.106, 7.015, 13.751], [4.428, 0.397, 18.162], [10.409, 1.948, 19.978], [4.9, 2.14, 19.889], [0.885, 5.413, 23.503], [0.796, 1.332, 15.414], [8.575, 5.412, 23.554], [4.766, 5.408, 22.026], [5.948, 2.766, 15.692], [6.137, 1.912, 23.498], [2.257, 1.706, 19.375], [4.924, 5.269, 19.891], [3.797, 8.772, 18.317], [4.421, 8.698, 16.302], [8.906, 0.159, 21.745], [0.931, 0.158, 21.555], [6.18, 0.158, 21.544], [3.922, 5.437, 17.977], [10.017, 5.412, 22.03], [2.243, 8.922, 19.838], [5.969, 2.475, 10.509], [1.995, 9.798, 17.645], [5.414, 6.137, 14.113], [2.791, 1.488, 15.028], [0.033, 9.16, 12.018], [9.83, 7.367, 15.994], [3.555, 5.798, 15.964], [7.268, 9.504, 12.199], [2.699, 10.167, 15.025], [2.502, 7.692, 14.187], [8.297, 6.697, 15.32], [7.725, 2.332, 16.532], [9.339, 9.116, 16.102], [8.836, 2.771, 12.27], [7.014, 3.408, 14.139], [4.962, 1.112, 15.141], [1.774, 8.35, 12.491], [6.42, 6.834, 19.549], [3.642, 2.173, 18.368], [0.888, 3.542, 19.433], [9.591, 3.473, 14.774]]}, "structure_after_r2SCAN": {"cell_angstrom": [10.5, 10.5, 29.0], "elements": "O O O O Si O Si O O O O O Si O O Si Si Si O Si Si O O O Si O Si O O Si O O O Si O O O O O Si Si O O Si O O O O O Si Si O O O O O O Si Si O Si O O O Si Si O O Si O O Si O O Hf Hf O O O O O O O O O Hf Hf O Hf O Hf Hf Hf Hf O O Hf O Hf O O O O O O O O Hf Hf O Hf Hf Hf O O O Hf O O O O O O Hf O Hf O O O O O O Hf Hf O O O Hf O O O O Hf Hf O O O O Ti Mg Ti O Ti O Mg O O O O O O O Ti Ti Ti O", "tags": "1011000011011110101110010000111011011111000100010111010000001110010100101121121211222112121112222122121112122222112222212112111112122121111222121111111111111111111111", "positions_angstrom": [[3.817, 7.657, 10.737], [8.443, 6.073, 7.984], [8.847, 6.221, 10.474], [5.954, 0.366, 12.128], [9.724, 2.888, 8.465], [2.887, 0.908, 8.169], [4.263, 3.494, 7.137], [10.034, 6.24, 5.974], [2.945, 10.12, 10.891], [2.515, 2.05, 10.415], [4.219, 4.968, 6.47], [4.232, 3.775, 14.56], [3.174, 0.744, 9.74], [4.817, 5.165, 10.295], [8.314, 5.515, 12.811], [7.697, 0.242, 5.995], [8.424, 3.914, 13.385], [8.454, 5.959, 6.35], [10.122, 0.772, 17.345], [1.672, 5.308, 11.905], [5.484, 3.819, 9.673], [3.634, 6.554, 8.332], [2.22, 6.694, 6.168], [0.457, 1.332, 11.868], [1.938, 1.7, 7.083], [7.77, 4.581, 5.76], [6.352, 8.117, 6.254], [4.83, 7.526, 6.11], [7.075, 4.371, 9.349], [5.915, 0.864, 10.585], [2.789, 5.556, 13.073], [3.028, 2.708, 6.381], [8.878, 8.762, 9.097], [8.542, 5.186, 9.29], [8.655, 2.882, 7.278], [9.308, 1.92, 9.768], [2.782, 2.218, 12.978], [1.127, 3.805, 11.817], [0.346, 6.134, 12.284], [9.413, 1.622, 11.376], [7.491, 9.409, 8.638], [9.236, 10.458, 5.551], [0.541, 7.594, 8.069], [3.111, 8.747, 11.731], [6.641, 9.567, 5.522], [3.904, 3.24, 8.73], [10.012, 4.357, 9.1], [6.978, 10.17, 10.038], [6.643, 8.289, 7.837], [3.646, 6.277, 9.922], [3.903, 5.306, 14.262], [0.683, 9.101, 10.29], [7.672, 0.173, 7.629], [9.108, 8.023, 12.551], [0.144, 10.117, 7.836], [0.609, 8.67, 5.667], [5.844, 3.1, 6.966], [0.024, 8.908, 8.917], [0.727, 7.261, 6.468], [7.322, 1.73, 5.442], [9.342, 6.525, 11.958], [8.846, 0.163, 11.877], [2.241, 5.676, 10.448], [1.306, 0.767, 5.911], [0.179, 10.134, 6.206], [1.746, 2.329, 11.785], [0.671, 2.4, 7.884], [6.758, 9.108, 13.967], [3.73, 6.478, 6.735], [7.495, 7.1, 5.708], [4.76, 0.561, 9.558], [7.357, 3.101, 6.349], [5.24, 4.008, 17.256], [9.988, 7.737, 17.469], [7.356, 7.562, 22.759], [9.764, 2.694, 16.161], [0.221, 5.748, 19.488], [8.504, 2.313, 23.186], [2.484, 7.278, 17.972], [8.83, 4.064, 21.374], [7.312, 2.343, 19.098], [10.069, 9.442, 19.439], [3.253, 5.809, 23.184], [0.856, 4.06, 21.181], [0.817, 9.312, 23.139], [0.945, 0.536, 19.059], [6.015, 0.761, 19.022], [8.505, 9.311, 23.187], [6.383, 4.035, 19.113], [6.104, 4.065, 21.174], [4.867, 9.927, 14.49], [8.745, 9.639, 17.758], [0.846, 7.661, 19.067], [7.356, 4.063, 22.76], [3.259, 9.316, 23.183], [6.063, 9.314, 23.128], [4.695, 9.315, 21.653], [0.934, 8.312, 15.101], [9.947, 9.313, 21.664], [3.258, 2.313, 23.182], [6.742, 7.861, 11.757], [3.575, 4.063, 21.366], [0.071, 3.894, 17.434], [2.633, 4.407, 18.426], [7.367, 5.758, 18.92], [3.58, 7.563, 21.374], [5.012, 9.386, 19.518], [4.695, 2.315, 21.653], [7.359, 0.561, 22.76], [0.814, 2.314, 23.141], [9.947, 2.314, 21.666], [2.109, 4.061, 22.763], [0.858, 10.346, 15.715], [7.617, 8.455, 18.885], [8.828, 7.566, 21.368], [6.059, 5.814, 23.131], [2.109, 7.563, 22.764], [6.106, 7.561, 21.172], [0.858, 7.566, 21.18], [2.8, 2.588, 16.424], [3.579, 0.566, 21.366], [5.117, 7.456, 17.75], [7.104, 10.607, 17.517], [2.114, 0.562, 22.765], [4.143, 8.833, 13.023], [6.942, 7.049, 13.644], [4.363, 0.763, 17.805], [10.32, 2.355, 19.589], [4.84, 2.521, 19.534], [0.811, 5.817, 23.132], [0.692, 1.69, 15.034], [8.501, 5.816, 23.183], [4.692, 5.812, 21.655], [6.011, 3.022, 15.51], [6.063, 2.316, 23.127], [2.197, 2.094, 19.15], [4.846, 5.676, 19.513], [3.678, 9.16, 17.988], [4.101, 8.868, 15.88], [8.832, 0.563, 21.374], [0.857, 0.562, 21.184], [6.106, 0.562, 21.174], [3.849, 5.829, 17.635], [9.943, 5.816, 21.659], [2.17, 9.306, 19.47], [5.95, 2.504, 10.538], [1.933, 10.234, 17.298], [5.259, 6.137, 13.897], [3.008, 1.934, 14.756], [0.111, 9.343, 12.042], [9.771, 7.741, 15.672], [3.311, 6.088, 15.565], [7.302, 9.483, 12.139], [2.716, 10.62, 14.652], [2.708, 7.89, 14.441], [8.256, 6.893, 15.133], [7.776, 2.574, 16.214], [9.271, 9.487, 15.717], [8.743, 2.891, 12.148], [6.919, 3.73, 13.912], [4.975, 1.388, 14.962], [1.793, 8.419, 12.589], [6.356, 7.252, 19.17], [3.527, 2.563, 18.091], [0.837, 3.936, 19.096], [9.542, 3.861, 14.518]]}, "run_times": ["melt and quench of 2 cells with the learned potential PET-MAD, 64 runs (166 atoms): 2,293 to 5,733 s each on 4 vCPUs (AMD EPYC, Intel Xeon).", "r²SCAN relaxation, 127 runs (166 atoms): 90 to 1,188 s each on 16 vCPUs (AMD EPYC, Intel Xeon).", "HSE06 single point, 4 runs (166 atoms): 429 to 590 s each on 16 vCPUs (AMD EPYC)."]}